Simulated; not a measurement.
{"formula": "Ni2FeO2(BO3)", "space_group": "Pbam", "property": "relaxed structure and formation energy", "method": {"name": "r²SCAN+U (U = 2.4 eV on Ni and 2.5 eV on Fe)", "program": "dft", "known_error": "On oxides and halides with a U in our tests, it missed measured formation enthalpies by 0.03 eV per atom and volumes by 1% on average. Its competing phases and elements may have used any of our builds. Put on one zero, their energies agreed within 0.13 meV per atom in nine of ten, but about one magnetic run in fifty ended in another state."}, "notes": ["A learned potential took the relaxation's first steps, and DFT finished it. No distortion of lower symmetry was looked for, except any that an order of spins or orbitals brings, so the crystal may be unstable against one.", "The hull is built from a list of measured and predicted phases of these elements, in the same method. Most of those were relaxed by a learned potential and then loosely by DFT, which in a few left the potential's cell as it was.", "The energies of the metals with a U, and of O₂, F₂ and Cl₂, each have a shift that is fitted to measured formation enthalpies.", "A label such as Ni1 counts that element's sites, in the structure's order.", "The formation energy is relative to Ni's fitted energy, Fe's fitted energy, α-rhombohedral B and O₂'s fitted energy.", "Our list of phases has no other structure of this formula, so none was compared.", "In our tests on oxides, the gap in r²SCAN with a U missed measured ones by 0.5 eV on average, and was about as often too wide as too narrow.", "r²SCAN+U can choose the wrong magnetic order, or give one to a crystal that really has none."], "values": {"formation_energy_eV_per_atom": -1.803, "energy_above_hull_meV_per_atom": 0, "band_gap_eV": 1.84, "gap_is_direct": false, "least_direct_gap_eV": 1.93, "density_g_per_cm3": 5.16, "volume_Å3_per_atom": 9.43, "magnetic_order": "ferrimagnetic", "kind_of_order_is_decided_in_this_method": true, "net_moment_μB_per_formula_unit": 3.0, "dimensions_of_bonding": 3, "is_polar": false, "nearest_neighbours_Å": {"B–O": 1.37, "Ni–O": 1.96, "Fe–O": 1.97}, "neighbours": {"Ni1, Ni2 and Ni3": "6 O at 1.96 to 2.13 Å [NiO₆ octahedron, angles 83 to 96°]", "Fe": "6 O at 1.97 to 2.09 Å [FeO₆ octahedron, angles 83 to 99°]", "B": "3 O (1 at 1.37 and 2 at 1.38 Å)", "O1": "2 Ni at 1.96 and 2.02 Å and 2 Fe at 1.97 Å", "O2": "3 Ni (1 at 2.04 and 2 at 2.07 Å) and 2 Fe at 2.06 Å", "O3": "1 B at 1.37 Å and 3 Ni (1 at 2.08 and 2 at 2.11 Å)", "O4 and O5": "1 B at 1.38 Å, 1 Fe at 2.08 to 2.09 Å and 2 Ni at 2.11 to 2.13 Å"}, "shortest_distances_of_other_pairs_Å": {"Ni–Fe": 2.79, "Ni–Ni": 3.0, "Fe–Fe": 3.0}, "lowest_mixture_of_other_formulas": [{"formula": "Ni3(BO3)2", "space_group": "Pnnm", "share_of_atoms": 0.611, "formation_energy_eV_per_atom": -1.901, "structure_is_from": "the Materials Project"}, {"formula": "NiFe2O4", "space_group": "Imma", "share_of_atoms": 0.389, "formation_energy_eV_per_atom": -1.598, "structure_is_from": "the Materials Project"}], "energy_above_that_mixture_meV_per_atom": -20}, "measured": ["Measured at an unlisted temperature: a = 9.200 Å, b = 12.210 Å and c = 3.006 Å (Bluhm and Müller-Buschbaum, Zeitschrift für anorganische und allgemeine Chemie, 1990; COD 2002516). The relaxed volume is 0.6% larger. In the measured cell, the relaxed fractional coordinates put every atom within 0.04 Å of its measured place.", "Measured: density 5.19 g/cm³ (bonaccordite, calculated from X-ray cell).", "Measured: density 5.19 g/cm³ (bonaccordite).", "Measured: volume 9.38 Å³/atom (diffraction)."], "structure": {"cell": {"a": 9.234, "b": 12.253, "c": 3.001}, "sites": [["Ni", "2a", 0, 0, 0], ["Ni", "2d", 0, 0.5, 0.5], ["Ni", "4g", -0.0004, 0.2827, 0], ["Fe", "4h", 0.2385, 0.8857, 0.5], ["B", "4h", 0.2264, 0.14, 0.5], ["O", "4g", 0.1063, 0.8558, 0], ["O", "4g", 0.1168, 0.4235, 0], ["O", "4h", 0.1247, 0.641, 0.5], ["O", "4h", 0.1513, 0.2376, 0.5], ["O", "4h", 0.1502, 0.0426, 0.5]], "relaxed_in": "r²SCAN+U (U = 2.4 eV on Ni and 2.5 eV on Fe)", "before_relaxation": {"source": "a measured one from the Crystallography Open Database", "space_group": "Pbam", "cell": {"a": 9.2, "b": 12.21, "c": 3.006}, "sites": [["Ni", "2a", 0, 0, 0], ["Ni", "2d", 0, 0.5, 0.5], ["Ni", "4g", 0.0001, 0.2812, 0], ["Fe", "4h", 0.2376, 0.8848, 0.5], ["B", "4h", 0.23, 0.139, 0.5], ["O", "4g", 0.108, 0.857, 0], ["O", "4g", 0.116, 0.424, 0], ["O", "4h", 0.126, 0.641, 0.5], ["O", "4h", 0.149, 0.238, 0.5], ["O", "4h", 0.15, 0.043, 0.5]]}}, "notes_on_the_results": {"notes": ["Through its 6 O, Ni1 shares edges with 2 Ni and 4 Fe, and corners with 2 Ni (Ni–O–Ni 121°) and 4 B. Through its 6 O, Ni2 shares edges with 6 Ni and 2 Fe, and corners with 4 Fe and 2 B. Through its 6 O, Ni3 shares edges with 4 Ni and 2 Fe, and corners with 1 Ni (Ni–O–Ni 121°), 2 Fe and 4 B. Through its 6 O, Fe shares edges with 5 Ni and 2 Fe, and corners with 4 Ni and 2 B. Through its 3 O, B shares corners with 7 Ni and 2 Fe.", "The relaxed crystal is itself among the listed phases, one from the Materials Project, and the Materials Project or the COD lists a sample in its space group.", "Occupations of the d shells' natural orbitals, out of 1 for each spin, with U = 2.5 eV on Fe and 2.4 eV on Ni: Ni1, majority 1.00 × 4, 0.99 and minority 1.00, 0.99 × 2, 0.16, 0.12; Ni2, majority 1.00 × 2, 0.99 × 3 and minority 1.00 × 3, 0.17, 0.15; Ni3, majority 1.00 × 4, 0.99 and minority 1.00 × 3, 0.16, 0.11; Fe, majority 1.00 × 3, 0.99 × 2 and minority 0.30, 0.23, 0.09, 0.08, 0.07.", "The band gap runs from the top of the valence bands at a point near k = (0.26, 0, 0) in the majority spin to the bottom of the conduction bands at the zone-boundary point k = (0.5, 0, 0) in the other. At their nearest, the two edges' k-points lie 0.17 Å⁻¹ apart. The least direct gap within one spin lies at Γ. Here k is in the reciprocal axes of the conventional cell."]}, "run_times": {"relaxation_and_ground_state": ["The learned potential PET-OMat, first guess at the structure, which DFT may not use (36 atoms): 12 s on 4 vCPUs (Intel Xeon).", "r²SCAN+U single point, 23 runs (36 atoms): from 18 s (20 k-points, light settings) to 83 s (32 k-points, spin-polarised) on 4 vCPUs (AMD EPYC), summing to 13 min.", "r²SCAN+U single point, 49 runs (spin-polarised): from 6 s (36 atoms, 20 k-points, light settings) to 40 s (72 atoms, 12 k-points, light settings) on 16 vCPUs (AMD EPYC), summing to 17 min.", "r²SCAN+U relaxation, 4 runs (spin-polarised, 5 steps): from 20 s (36 atoms, 28 k-points) to 59 s (72 atoms, 16 k-points) on 16 vCPUs (AMD EPYC), summing to 2.1 min.", "r²SCAN+U single point with band energies, 2 runs (36 atoms, 108 k-points, spin-polarised): 32 s (bands at 16 k-points) and 44 s (bands at 66 k-points) on 16 vCPUs (AMD EPYC).", "Together these used 6.3 vCPU-hours."]}}